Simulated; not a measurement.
{"formula": "Cs2PoSe", "space_group": "Pnma", "property": "Bader charges", "method": {"name": "r²SCAN+rVV10, with Bader's analysis of the density", "program": "our DFT code", "known_error": "In our tests on over 100 crystals, our DFT code's and VASP's mean charges of an element differed by 0.01 e in the median, and by about 0.3 e at most, in perchlorates, where our DFT code's match a calculation with all the electrons."}, "notes": ["A Bader charge is not an oxidation state: in a salt it's usually smaller, and in an alloy it also counts how the atoms share the space.", "Our own script averages the atoms' charges, and gives any maximum of the density on a bond between two like atoms of a non-metal or metalloid to those atoms.", "The values leave out spin–orbit coupling.", "The remaining notes are on the crystal's structure and ground state.", "Nearly all the compounds of Po from which the hull is built are copies of like elements' compounds, so a missing competing phase is likelier than usual.", "Without spin–orbit coupling, the gap in r²SCAN+rVV10 of a compound of Pb, Bi or Po can be far wider than the real one, as it is in PbTe and Bi₂Te₃.", "With spin–orbit coupling a gap in r²SCAN+rVV10 is usually too narrow, so it needn't be nearer the real one than the gap without."], "structure": {"cell": {"a": 9.692, "b": 10.367, "c": 6.926}, "sites": [["Cs", "8d", 0.1254, 0.0526, 0.2478], ["Po", "4c", 0.1242, 0.25, 0.7489], ["Se", "4c", 0.3745, 0.25, 0.5035]], "relaxed_in": "r²SCAN+rVV10", "starting_structure": "a guess, made by putting other elements into another crystal's structure, with its cell estimated from like compounds, by learned potentials and a fit to DFT's volumes"}, "values": {"mean_charges_e": {"Cs": 0.74, "Po": -0.46, "Se": -1.03}, "mean_basin_volumes_Å3": {"Cs": 40.1, "Po": 53.2, "Se": 38.4}}, "ground_state": {"method": "r²SCAN+rVV10", "program": "our DFT code", "energy_above_hull_meV_per_atom": 0, "magnetic_order": "none"}, "run_times": {"this_property": ["Our DFT code, r²SCAN+rVV10 single point with Bader charges (16 atoms, 60 k-points): 24 s on 16 vCPUs (Intel Xeon)."]}}